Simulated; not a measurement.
{"formula": "Rb3Re2NCl10", "space_group": "I4/mmm", "property": "effective masses", "method": {"name": "r²SCAN+rVV10 without spin–orbit coupling or phonons, as the bare bands' conductivity masses, averaged over each edge's carriers at 300 K", "program": "The DFT code and BoltzTraP2 26.3.1"}, "notes": ["A carrier's mass is the harmonic mean over directions.", "The distance to the next band is the least at one k-point, among the states within 0.1 eV of the edge.", "The masses are averaged over magnetic domains.", "Spin–orbit coupling on its heavy atoms can change the masses markedly.", "The moments are held in their order, which a real crystal may have lost at 300 K. Another order, even of nearly the same energy, can halve or double a heavy mass.", "The remaining notes are on the crystal's structure and ground state.", "Without a U, the gap in r²SCAN+rVV10 of a compound with moments on an open d shell can be several times too narrow.", "With spin–orbit coupling a gap in r²SCAN+rVV10 is usually too narrow, so it needn't be nearer the real one than the gap without.", "The magnetic orders were compared without spin–orbit coupling, which is strong on Re, and can change which is lowest.", "r²SCAN+rVV10 can choose the wrong magnetic order, or give one to a crystal that really has none."], "caution": "Some of these results are doubtful; see the notes after them.", "structure": {"cell": {"a": 7.084, "c": 17.338}, "sites": [["Rb", "2a", 0, 0, 0], ["Rb", "4d", 0, 0.5, 0.25], ["Re", "4e", 0, 0, 0.3964], ["N", "2b", 0, 0, 0.5], ["Cl", "4e", 0, 0, 0.2545], ["Cl", "16m", 0.2345, 0.2345, 0.3877]], "relaxed_in": "r²SCAN+rVV10", "starting_structure": "a calculated one, made by putting other elements into a structure from the Materials Project or the Crystallography Open Database and relaxing it with the learned potential PET-OMat"}, "values": {"electron_mass_mₑ": 3.0, "electron_masses_by_direction_mₑ": {"in the ab plane": 6.8, "along c": 1.4}, "electron_density_of_states_mass_mₑ": 3.9, "effective_density_of_conduction_states_at_300_K_per_cm3": 2e+20, "distance_to_the_next_conduction_band_of_its_spin_eV": 0.02, "hole_mass_mₑ": 14, "hole_masses_by_direction_mₑ": {"in the ab plane": 13, "along c": 14}, "hole_density_of_states_mass_mₑ": 9.2, "effective_density_of_valence_states_at_300_K_per_cm3": 7.1e+20, "distance_to_the_next_valence_band_of_its_spin_eV": 0.0}, "ground_state": {"method": "r²SCAN+rVV10", "program": "dft", "energy_above_hull_meV_per_atom": 10, "magnetic_order": "antiferromagnetic"}, "notes_on_the_results": {"notes": ["The gap of these bands, 1.17 eV, is well under HSE06's, 2.10, so their edges may be other states than the real ones, or have other shapes.", "The magnetic cell is twice as large as the crystal's primitive cell. That folds the bands, so the next band can be the same one, brought from another wavevector.", "The remaining notes are on the crystal's structure and ground state.", "The ground state's band edges weren't searched for again with spin–orbit coupling, so its gap with that may be too wide."], "on_the_method": {"known_error": "We have no test on magnets or on bands as narrow as its electrons' and holes', whose masses depend strongly on the functional, and whose real carriers often hop as small polarons."}}, "run_times": {"this_property": ["r²SCAN+rVV10 single point with band energies, 5 runs (32 atoms, 64 k-points, spin-polarised): from 63 s (bands at 118 k-points) to 4.0 min (bands at 320 k-points) on 16 vCPUs, summing to 13 min.", "BoltzTraP2, band interpolation and Boltzmann transport (32 atoms, 12 bands, 292 irreducible k-points): 3 s on 4 vCPUs (Intel Xeon).", "Together these used 3.5 vCPU-hours."]}}